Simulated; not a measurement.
{"material": "amorphous SiO₂/largely crystalline HfO₂ with an oxide layer of 50% Dy and 50% Gd", "family": "dipole layers between amorphous silica and largely crystalline hafnia", "design": {"dopant": "Dy", "codopant": "Gd", "share": 50}, "added_cations_1e14_per_cm2": {"Dy": 3.63, "Gd": 3.63}, "method": "Learned potentials made this structure. NEP89 quenched the two films, and PET-MAD relaxed them, and then, with every mass set to 25 u, melted the middle of the stack at 5000 K, held it at 3200 K for 4.5 ps, cooled it to 1400 K in 9 ps and then to 100 K, and relaxed it. r²SCAN in VASP at 420 eV (PAW, Γ point, dipole correction) then relaxed it for up to 12 steps, towards 0.12 eV/Å. Atoms tagged 0 stayed where the potentials put them, and those tagged 2 moved as one body. A threshold shift is the vacuum step of a blank, which is the same stack with a layer of HfO₂, less this stack's. The learned potential is poor for open 4f shells, so it melted Y in place of Dy, and only the DFT relaxation tells the two apart. There Dy is trivalent, with its 4f electrons held in the core, so their levels are left out of the gap. The learned potential is poor for open 4f shells, so it melted Y in place of Gd, and only the DFT relaxation tells the two apart. There Gd is trivalent, with its 4f electrons held in the core, so their levels are left out of the gap. Our DFT code has no PAW file of Eu, Gd or Yb with 4f in the core, so VASP calculated these cells. The undoped ones are our DFT code's.", "check_against_measurements": "This method missed its check: for six elements, differences between mean shifts were 0.32 V off, where 0.25 was allowed and predicting no change gives 0.44. That supports a large change's direction, and not its size. The other quantities are unchecked. Measured with Dy alone, in other stacks: about −0.25 V from a 1 nm cap, of which an unknown share reached the interface (Van Elshocht et al., Journal of Vacuum Science and Technology B 27, 209, 2009). Measured with Gd alone, in other stacks: about −0.35 V from a cap of unknown dose, though +0.11 V without the gate's silicon overlayer (Caraveo-Frescas et al., Applied Physics Letters, 2012).", "limits": "There is no silicon channel, gate metal or fixed charge, and the layer was put at the interface by hand. The potentials have no explicit long-range electrostatics. PET-MAD's energies favour large dipoles more than r²SCAN's do, so it probably exaggerates differences between layers. The slab's free faces can set its gap. The melt's height is fixed by an assumed volume for each oxide, which the added thickness mostly repeats.", "note": "This is one small glass. Its step scatters from glass to glass by 0.6 to 1.2 V, depending on the layer, so only the mean of many is a prediction. A state's shares are of its weight inside VASP's PAW spheres, and another division would give other shares.", "caution": "Some of these results are doubtful; see the notes after them.", "zero_of_the_shifts": "The blank only adds HfO₂ to HfO₂, which should shift nothing, yet its vacuum step lies 0.26 ± 0.05 V from that of the stack with no layer, for an unknown cause. So the zero of these shifts is unsure by about that much, and those from the blank were mostly more negative than the measured ones.", "threshold_shift_of_all_cells_V": {"mean": -0.397, "standard_error": 0.07, "cells": 128, "mean_from_the_stack_with_no_layer": -0.133}, "r2SCAN": {"vacuum_step_hafnia_less_silica_eV": -2.13, "slab_gap_eV": 3.821, "highest_filled_state_shares": {"Si": 0.01, "O": 0.95, "Hf": 0.0, "Dy": 0.0, "Gd": 0.03}, "lowest_empty_state_shares": {"Si": 0.0, "O": 0.14, "Hf": 0.86, "Dy": 0.0, "Gd": 0.0}, "threshold_shift_V": 0.726, "largest_force_left_eV_per_angstrom": 0.181, "dopants": {"Dy": {"effective_coordination_number": 5.43, "oxygen_bond_angstrom": 2.272, "share_of_its_oxygens_on_Si": 0.35, "share_of_its_oxygens_on_Hf": 0.65}, "Gd": {"effective_coordination_number": 5.06, "oxygen_bond_angstrom": 2.25, "share_of_its_oxygens_on_Si": 0.52, "share_of_its_oxygens_on_Hf": 0.57}}, "Si_O_Si_bridges": 41, "oxygens_on_one_Si": 14, "O_O_bonds": 0}, "structure_from_the_learned_potentials": {"cell_angstrom": [10.5, 10.5, 29.0], "elements": "Si O Si O O Si Si O Si O O O O Si O Si O O O O Si O Si O O Si Si Si O O O O Si O O Si O O O Si O O O Si O Si O O O O O O O Si Si O O O O O O O Si Si Si O Si O O Si O O O Hf O O O Hf Hf O Hf O O O O O O O O O O Hf O O O Hf O O O Hf O O O O O Hf O O O Hf O Hf O Hf Hf O Hf O O O O O Hf Hf O Hf Hf O O O Hf O Hf Hf O O Hf O O O Hf O Hf Hf O Dy O O Dy Gd Gd O O O O Gd Dy O O Dy Gd O O O", "tags": "00001100011011111111101000011110101011010100110101001100111000000000110012211121221212212221111111212211222122122122121112221111221221122122211111111111111111111111", "positions_angstrom": [[4.75, 7.036, 8.526], [2.42, 5.132, 5.78], [0.911, 1.338, 6.045], [9.968, 1.146, 5.276], [7.658, 9.332, 10.333], [9.091, 5.769, 9.16], [4.015, 5.354, 6.157], [6.361, 6.863, 8.736], [9.177, 10.267, 5.709], [9.925, 7.247, 9.095], [5.464, 0.987, 11.794], [8.077, 5.046, 7.878], [3.108, 6.002, 16.698], [4.126, 0.756, 10.87], [4.466, 4.195, 12.029], [8.872, 10.218, 10.846], [2.501, 4.39, 10.273], [0.816, 4.113, 15.132], [4.532, 0.754, 9.3], [1.779, 8.861, 9.611], [1.479, 4.855, 9.133], [4.184, 5.686, 7.766], [2.896, 8.409, 10.75], [8.884, 2.545, 7.99], [4.571, 6.675, 5.369], [6.017, 2.934, 6.132], [1.333, 4.062, 6.373], [6.831, 1.72, 11.313], [2.144, 7.706, 11.964], [6.605, 5.767, 12.777], [3.54, 9.818, 11.269], [9.097, 10.41, 7.349], [3.014, 3.58, 11.539], [2.568, 8.235, 5.388], [3.152, 1.998, 11.209], [8.727, 3.839, 7.017], [8.231, 5.922, 10.488], [6.93, 1.558, 9.71], [7.56, 3.459, 5.928], [2.134, 4.003, 14.19], [10.188, 4.301, 6.38], [8.105, 0.876, 11.942], [1.618, 2.688, 5.539], [0.97, 7.788, 8.741], [1.841, 6.415, 8.864], [7.632, 6.716, 13.774], [4.386, 8.223, 7.465], [9.254, 6.479, 13.712], [6.209, 0.022, 7.384], [9.662, 0.654, 9.769], [0.701, 8.116, 7.206], [10.209, 9.089, 5.188], [10.375, 4.733, 9.388], [2.81, 6.707, 15.223], [6.171, 10.5, 5.754], [0.667, 1.459, 7.644], [6.877, 3.197, 11.98], [2.995, 5.42, 14.244], [4.167, 7.538, 10.045], [5.818, 1.536, 5.293], [7.659, 10.104, 5.178], [1.819, 3.884, 7.895], [4.148, 8.184, 5.843], [5.887, 1.155, 8.494], [1.2, 8.951, 5.902], [4.926, 4.071, 5.74], [9.696, 1.158, 8.234], [5.078, 9.391, 5.253], [1.818, 3.798, 12.621], [5.916, 4.247, 12.782], [1.77, 10.483, 5.914], [5.759, 2.565, 7.703], [6.684, 9.37, 17.497], [4.298, 2.417, 23.397], [0.297, 9.421, 21.809], [8.817, 3.955, 16.544], [9.223, 7.858, 16.844], [7.596, 0.618, 18.098], [6.964, 7.667, 22.294], [1.319, 7.652, 20.132], [4.3, 5.916, 23.396], [3.154, 0.668, 23.819], [6.749, 4.18, 20.054], [5.596, 7.666, 23.767], [4.195, 7.587, 15.142], [0.3, 5.919, 21.809], [5.548, 9.42, 21.811], [1.014, 9.31, 18.045], [0.345, 4.167, 23.764], [8.073, 2.417, 22.006], [8.076, 5.918, 22.004], [2.814, 4.452, 18.263], [4.286, 3.987, 19.547], [9.299, 2.085, 18.442], [3.835, 1.259, 19.181], [5.429, 5.841, 19.722], [1.549, 2.738, 17.974], [6.205, 6.235, 17.867], [8.404, 4.168, 23.817], [7.777, 7.705, 18.41], [5.545, 2.419, 21.81], [3.156, 7.668, 23.818], [4.32, 3.742, 16.85], [3.583, 6.255, 19.207], [0.294, 2.416, 21.806], [9.549, 2.416, 23.393], [3.153, 4.168, 23.822], [6.887, 0.849, 20.01], [5.595, 4.166, 23.766], [9.552, 9.416, 23.397], [9.027, 9.813, 18.577], [9.549, 5.916, 23.394], [0.348, 0.668, 23.766], [4.753, 2.314, 15.478], [1.712, 4.168, 22.293], [2.826, 9.418, 22.007], [2.515, 0.451, 17.905], [5.548, 5.917, 21.809], [3.6, 9.25, 17.765], [9.287, 7.66, 19.881], [1.562, 4.22, 20.125], [8.406, 0.669, 23.821], [4.3, 9.418, 23.396], [6.962, 0.668, 22.295], [7.227, 8.234, 13.331], [0.036, 9.263, 19.808], [8.115, 3.863, 18.453], [6.02, 0.65, 14.947], [2.823, 2.418, 22.008], [2.827, 5.916, 22.007], [5.372, 2.292, 19.694], [5.596, 0.669, 23.768], [1.712, 0.667, 22.292], [10.366, 5.909, 19.725], [9.498, 4.064, 19.957], [8.074, 9.418, 22.013], [1.714, 7.668, 22.292], [8.719, 5.819, 18.341], [8.405, 7.665, 23.82], [0.347, 7.669, 23.765], [6.962, 4.168, 22.292], [9.826, 9.394, 14.547], [10.069, 9.676, 16.475], [0.394, 2.57, 19.711], [3.797, 0.852, 16.4], [4.969, 9.5, 16.116], [5.743, 3.865, 14.365], [6.578, 2.432, 17.925], [0.298, 8.011, 13.092], [6.801, 7.424, 10.718], [2.345, 7.574, 18.137], [0.934, 5.719, 18.027], [1.031, 0.611, 16.367], [1.365, 7.41, 15.19], [3.1, 2.748, 14.533], [7.898, 10.257, 13.965], [9.69, 5.899, 16.004], [6.655, 7.476, 20.11], [9.829, 9.453, 11.862], [10.409, 2.453, 16.343], [5.351, 5.583, 15.959], [7.304, 6.319, 15.304], [1.124, 0.648, 19.978], [8.702, 0.666, 16.19]]}, "structure_after_r2SCAN": {"cell_angstrom": [10.5, 10.5, 29.0], "elements": "Si O Si O O Si Si O Si O O O O Si O Si O O O O Si O Si O O Si Si Si O O O O Si O O Si O O O Si O O O Si O Si O O O O O O O Si Si O O O O O O O Si Si Si O Si O O Si O O O Hf O O O Hf Hf O Hf O O O O O O O O O O Hf O O O Hf O O O Hf O O O O O Hf O O O Hf O Hf O Hf Hf O Hf O O O O O Hf Hf O Hf Hf O O O Hf O Hf Hf O O Hf O O O Hf O Hf Hf O Dy O O Dy Gd Gd O O O O Gd Dy O O Dy Gd O O O", "tags": "00001100011011111111101000011110101011010100110101001100111000000000110012211121221212212221111111212211222122122122121112221111221221122122211111111111111111111111", "positions_angstrom": [[4.75, 7.036, 8.526], [2.42, 5.132, 5.78], [0.911, 1.338, 6.045], [9.968, 1.146, 5.276], [7.656, 9.256, 10.33], [9.084, 5.763, 9.158], [4.015, 5.354, 6.157], [6.361, 6.863, 8.736], [9.177, 10.267, 5.709], [9.925, 7.242, 9.099], [5.476, 0.928, 11.768], [8.077, 5.046, 7.878], [3.115, 5.547, 16.604], [4.138, 0.666, 10.845], [4.473, 4.003, 11.949], [8.894, 10.124, 10.821], [2.494, 4.354, 10.265], [0.908, 3.696, 15.092], [4.55, 0.692, 9.284], [1.778, 8.846, 9.634], [1.476, 4.851, 9.132], [4.184, 5.686, 7.766], [2.896, 8.346, 10.754], [8.884, 2.545, 7.99], [4.571, 6.675, 5.369], [6.017, 2.934, 6.132], [1.333, 4.062, 6.373], [6.874, 1.604, 11.278], [2.155, 7.596, 11.946], [6.542, 5.537, 12.828], [3.584, 9.727, 11.29], [9.097, 10.41, 7.349], [3.002, 3.448, 11.459], [2.568, 8.235, 5.388], [3.118, 1.874, 11.119], [8.727, 3.839, 7.017], [8.247, 5.914, 10.509], [6.969, 1.478, 9.68], [7.56, 3.459, 5.928], [2.194, 3.594, 14.111], [10.188, 4.301, 6.38], [8.134, 0.761, 11.917], [1.618, 2.688, 5.539], [0.97, 7.788, 8.741], [1.838, 6.412, 8.873], [7.65, 6.415, 13.775], [4.386, 8.223, 7.465], [9.251, 6.118, 13.638], [6.209, 0.022, 7.384], [9.684, 0.584, 9.761], [0.701, 8.116, 7.206], [10.209, 9.089, 5.188], [10.374, 4.735, 9.401], [2.812, 6.272, 15.132], [6.171, 10.5, 5.754], [0.667, 1.459, 7.644], [6.948, 3.094, 11.887], [3.124, 4.971, 14.203], [4.148, 7.487, 10.034], [5.818, 1.536, 5.293], [7.659, 10.104, 5.178], [1.819, 3.884, 7.895], [4.148, 8.184, 5.843], [5.887, 1.155, 8.494], [1.2, 8.951, 5.902], [4.926, 4.071, 5.74], [9.696, 1.158, 8.234], [5.078, 9.391, 5.253], [1.802, 3.587, 12.546], [5.906, 4.012, 12.718], [1.77, 10.483, 5.914], [5.759, 2.565, 7.703], [6.749, 8.914, 17.362], [4.296, 1.926, 23.253], [0.295, 8.93, 21.665], [8.867, 3.523, 16.432], [9.313, 7.429, 16.804], [7.641, 0.163, 17.975], [6.962, 7.176, 22.15], [1.328, 7.171, 20.017], [4.298, 5.425, 23.252], [3.152, 0.177, 23.675], [6.787, 3.687, 19.939], [5.595, 7.175, 23.622], [4.165, 7.198, 15.079], [0.298, 5.428, 21.664], [5.546, 8.929, 21.666], [1.077, 8.876, 17.941], [0.343, 3.676, 23.619], [8.072, 1.926, 21.861], [8.074, 5.426, 21.859], [2.838, 3.986, 18.141], [4.333, 3.506, 19.38], [9.331, 1.642, 18.311], [3.874, 0.819, 19.041], [5.469, 5.333, 19.603], [1.584, 2.272, 17.856], [6.25, 5.721, 17.772], [8.402, 3.676, 23.672], [7.787, 7.205, 18.272], [5.543, 1.927, 21.666], [3.154, 7.177, 23.674], [4.319, 3.283, 16.708], [3.629, 5.759, 19.127], [0.292, 1.925, 21.662], [9.547, 1.925, 23.249], [3.151, 3.677, 23.677], [6.907, 0.37, 19.874], [5.593, 3.675, 23.622], [9.55, 8.925, 23.253], [9.105, 9.439, 18.469], [9.547, 5.425, 23.25], [0.346, 0.177, 23.622], [4.763, 1.88, 15.33], [1.711, 3.676, 22.149], [2.824, 8.927, 21.862], [2.566, 0.013, 17.768], [5.546, 5.426, 21.665], [3.681, 8.85, 17.643], [9.316, 7.216, 19.708], [1.598, 3.727, 20.005], [8.404, 0.178, 23.677], [4.298, 8.927, 23.251], [6.961, 0.176, 22.151], [7.265, 7.949, 13.352], [0.071, 8.8, 19.675], [8.156, 3.405, 18.314], [6.063, 0.289, 14.874], [2.821, 1.927, 21.864], [2.825, 5.425, 21.862], [5.418, 1.828, 19.556], [5.594, 0.178, 23.624], [1.71, 0.176, 22.147], [10.381, 5.46, 19.589], [9.543, 3.609, 19.802], [8.073, 8.927, 21.868], [1.712, 7.176, 22.148], [8.757, 5.358, 18.212], [8.404, 7.174, 23.676], [0.345, 7.178, 23.62], [6.96, 3.676, 22.148], [9.904, 8.968, 14.489], [10.122, 9.246, 16.409], [0.422, 2.104, 19.579], [3.812, 0.429, 16.255], [5.025, 9.093, 15.974], [5.756, 3.465, 14.256], [6.622, 1.974, 17.808], [0.236, 7.679, 12.961], [6.737, 7.363, 10.77], [2.438, 7.137, 18.048], [0.964, 5.243, 17.918], [1.067, 0.168, 16.271], [1.334, 6.891, 15.065], [3.124, 2.291, 14.338], [8.017, 9.981, 13.886], [9.778, 5.488, 15.912], [6.692, 6.982, 19.979], [9.787, 9.311, 11.877], [10.457, 2.021, 16.227], [5.358, 5.164, 15.822], [7.357, 6.008, 15.31], [1.154, 0.185, 19.87], [8.755, 0.236, 16.078]]}, "notes_on_the_results": {"known_limit": "Where our DFT code holds a lanthanide's 4f shell in the core, it uses pslibrary's PAW files with an added f projector. That projector was set by agreement with VASP, so a repeat in VASP isn't wholly independent. "}, "run_times": ["melt and quench of 2 cells with the learned potential PET-MAD, 64 runs (164 atoms): 2,118 to 5,476 s each on 4 vCPUs (AMD EPYC, Intel Xeon).", "r²SCAN relaxation in VASP, 128 runs (164 atoms): 1,031 to 5,583 s each on 16 vCPUs (AMD EPYC, Intel Xeon).", "HSE06 single point in VASP, 4 runs (164 atoms): 1,487 to 2,239 s each on 16 vCPUs (AMD EPYC)."]}